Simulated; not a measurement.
{"formula": "GeSi", "space_group": "C2/m", "property": "relaxed structure and formation energy", "method": {"name": "r²SCAN", "program": "dft", "known_error": "On alloys and other crystals with few anions or none in our tests, it missed measured formation enthalpies by 0.05 eV per atom and volumes by 1.5% on average. Its competing phases and elements may have used any of our builds. Put on one zero, their energies agreed within 0.13 meV per atom in nine of ten, but about one magnetic run in fifty ended in another state."}, "notes": ["A learned potential took the relaxation's first steps, and DFT finished it. No distortion of lower symmetry was looked for, except any that an order of spins or orbitals brings, so the crystal may be unstable against one.", "The hull is built from a list of measured and predicted phases of these elements, in the same method. Most of those were relaxed by a learned potential and then loosely by DFT, which in a few left the potential's cell as it was.", "A label such as Ge1 counts that element's sites, in the structure's order.", "The formation energy is relative to diamond Ge and diamond Si.", "The gap in r²SCAN is typically 20 to 30% too narrow, by our tests."], "structure": {"cell": {"a": 17.683, "b": 3.921, "c": 7.574, "beta": 90.63}, "sites": [["Ge", "4i", 0.0582, 0, 0.4116], ["Ge", "4i", 0.2753, 0, 0.7477], ["Ge", "4i", 0.3703, 0, 0.9853], ["Si", "4i", 0.0568, 0, 0.0824], ["Si", "4i", 0.3022, 0, 0.2536], ["Si", "4i", 0.368, 0, 0.521]], "relaxed_in": "r²SCAN", "before_relaxation": {"source": "a calculated one from the Open Quantum Materials Database", "space_group": "C2/m", "cell": {"a": 17.748, "b": 3.955, "c": 7.64, "beta": 90.56}, "sites": [["Ge", "4i", 0.0584, 0, 0.4108], ["Ge", "4i", 0.2742, 0, 0.7459], ["Ge", "4i", 0.3702, 0, 0.9831], ["Si", "4i", 0.0565, 0, 0.0829], ["Si", "4i", 0.3035, 0, 0.2534], ["Si", "4i", 0.3679, 0, 0.5209]]}}, "values": {"formation_energy_eV_per_atom": 0.054, "energy_above_hull_meV_per_atom": 54, "cohesive_energy_eV_per_atom": 4.22, "band_gap_eV": 1.11, "gap_is_direct": false, "least_direct_gap_eV": 1.27, "density_g_per_cm3": 3.82, "volume_Å3_per_atom": 21.88, "magnetic_order": "none", "dimensions_of_bonding": 3, "is_polar": false, "nearest_neighbours_Å": {"Si–Si": 2.32, "Ge–Si": 2.37}, "neighbours": {"Ge1": "3 Si (2 at 2.41 and 1 at 2.49 Å) and 1 Ge at 2.47 Å", "Ge2": "3 Si at 2.39 Å and 1 Ge at 2.45 Å", "Ge3": "3 Si (1 at 2.37 and 2 at 2.40 Å) and 1 Ge at 2.45 Å", "Si1": "1 Si at 2.35 Å and 3 Ge (2 at 2.40 and 1 at 2.49 Å)", "Si2": "1 Si at 2.32 Å and 3 Ge (1 at 2.37 and 2 at 2.39 Å)", "Si3": "1 Si at 2.32 Å and 3 Ge (1 at 2.39 and 2 at 2.41 Å)"}, "lowest_mixture_of_other_formulas": [{"formula": "Ge", "share_of_atoms": 0.5}, {"formula": "Si", "share_of_atoms": 0.5}], "energy_above_that_mixture_meV_per_atom": 54}, "measured": ["Measured on Si0.5Ge0.5 (alloy, amorphous): optical gap 1.43 eV (film, hydrogenated a-Si,Ge:H, about 50 at.% Ge, magnetron sputtered, Tauc plot).", "Measured on Si0.5Ge0.5 (alloy, amorphous): optical gap 1.45 eV (film, hydrogenated a-Si,Ge:H, about 50 at.% Ge, glow discharge, Tauc plot)."], "notes_on_the_results": {"notes": ["Another structure of this formula, one from the Materials Project in space group P2_1, lies 46 meV per atom below the crystal. That structure has a formation energy of 0.008 eV per atom and 21.4 Å³ per atom, and is listed with 32 atoms in its primitive cell. On its own mesh of k-points, that structure's gap is 0.7 eV in r²SCAN (a full calculation, which looks between those k-points, may find it up to 1 eV narrower, or closed).", "No moments survive from a start with parallel spins.", "The band gap is indirect, from Γ to the zone-boundary point k = (1, 0, −0.5). The least direct gap lies at Γ. Here k is in the reciprocal axes of the conventional cell."]}, "run_times": {"relaxation_and_ground_state": ["The learned potential PET-MAD, first guess at the structure, which DFT may not use (12 atoms): 17 s on 4 vCPUs (AMD EPYC).", "r²SCAN single point, 2 runs (12 atoms): 11 s (36 k-points, spin-polarised) and 17 s (160 k-points) on 4 vCPUs (AMD EPYC).", "r²SCAN relaxation (12 atoms, 36 k-points, 6 steps): 14 s on 4 vCPUs (AMD EPYC).", "r²SCAN relaxation (12 atoms, 160 k-points, 5 steps): 9 s on 16 vCPUs (Intel Xeon).", "r²SCAN single point with band energies (12 atoms, 36 k-points, bands at 88 k-points): 7 s on 16 vCPUs (AMD EPYC).", "r²SCAN single point with band energies (12 atoms, 36 k-points, bands at 49 k-points): 18 s on 4 vCPUs (AMD EPYC).", "Together these used 9.4 vCPU-minutes."]}}